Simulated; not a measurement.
{"formula": "Nb2PdTe6", "space_group": "C2/m", "property": "Bader charges", "method": {"name": "r²SCAN+rVV10, with Bader's analysis of the density", "program": "our DFT code", "known_error": "In our tests on over 100 crystals, our DFT code's and VASP's mean charges of an element differed by 0.01 e in the median, and by about 0.3 e at most, in perchlorates, where our DFT code's match a calculation with all the electrons."}, "notes": ["Sites are numbered by element in the order of the structure's list, and are given only where an element's atoms differ by 0.05 e or more.", "A Bader charge is not an oxidation state: in a salt it's usually smaller, and in an alloy it also counts how the atoms share the space.", "Our own script averages the atoms' charges, and gives any maximum of the density on a bond between two like atoms of a non-metal or metalloid to those atoms.", "Electrons between the atoms, as in an electride, count as an atom's unless the density has a maximum there.", "The values leave out spin–orbit coupling."], "values": {"mean_charges_e": {"Pd": -0.19, "Nb": 1.26, "Te": -0.39}, "charges_of_unlike_sites_e": {"Te1": -0.34, "Te2": -0.35, "Te3": -0.47}, "mean_basin_volumes_Å3": {"Pd": 20.7, "Nb": 15.1, "Te": 32.5}}, "structure": {"cell": {"a": 13.754, "b": 3.573, "c": 11.262, "beta": 117.33}, "sites": [["Pd", "2a", 0, 0, 0], ["Nb", "4i", 0.3281, 0, 0.7161], ["Te", "4i", -0.0011, 0, 0.2337], ["Te", "4i", 0.2147, 0, 0.1217], ["Te", "4i", 0.3373, 0, 0.4595]], "relaxed_in": "r²SCAN+rVV10", "starting_structure": "a calculated one, made by putting other elements into a structure from the Materials Project or the Crystallography Open Database and relaxing it with the learned potential PET-OMat"}, "ground_state": {"method": "r²SCAN+rVV10", "program": "our DFT code", "energy_above_hull_meV_per_atom": 9, "magnetic_order": "none"}, "run_times": {"this_property": ["Our DFT code, r²SCAN+rVV10 single point with Bader charges (9 atoms, 400 k-points): 19 s on 16 vCPUs (AMD EPYC)."]}}